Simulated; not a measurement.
{"formula": "Ba2SrBi2", "space_group": "Cmc2_1", "property": "electric field gradients and quadrupole couplings", "method": {"name": "r²SCAN+rVV10", "program": "dft", "known_error": "In our tests on 74 crystals, 83 quadrupole couplings of various elements lay typically 10% from the measured ones, and within 25% four times in five, though small ones can be far off."}, "notes": ["The gradients are for atoms at rest. Vzz is the tensor's principal value of largest size. A coupling is the size of eQVzz/h, for the isotope's tabulated quadrupole moment Q (Stone, IAEA, INDC(NDS)-0833, 2021, and for Bi arXiv:2503.19488). A site's number counts its element's sites in the structure's order. The gradients are calculated with harder PAW data than usual, which can change the gradients at elements other than Bi by about a tenth.", "Spin–orbit coupling is left out, which can move the gradients at and beside Bi. In our tests it moved some heavy elements' by next to nothing, and Bi's in Bi₂Se₃ by over half.", "The remaining notes are on the crystal's structure and ground state.", "Without spin–orbit coupling, the gap in r²SCAN+rVV10 of a compound of Pb, Bi or Po can be far wider than the real one, as it is in PbTe and Bi₂Te₃.", "With spin–orbit coupling a gap in r²SCAN+rVV10 is usually too narrow, so it needn't be nearer the real one than the gap without."], "caution": "Some of these results are doubtful; see the notes after them.", "values": {"sites": {"Ba1": {"Vzz_1e21_V_per_m2": 7.07, "asymmetry": 0.14, "isotope": "137Ba", "quadrupole_coupling_size_MHz": 40.4, "highest_NQR_line_MHz": 20.2}, "Ba2": {"Vzz_1e21_V_per_m2": 7.63, "asymmetry": 0.13, "isotope": "137Ba", "quadrupole_coupling_size_MHz": 43.5, "highest_NQR_line_MHz": 21.8}, "Sr": {"Vzz_1e21_V_per_m2": 3.01, "asymmetry": 0.14, "isotope": "87Sr", "quadrupole_coupling_size_MHz": 22.2, "highest_NQR_line_MHz": 3.69}, "Bi1": {"Vzz_1e21_V_per_m2": -22.5, "asymmetry": 0.84, "Vzz_axis": "along a", "isotope": "209Bi", "quadrupole_coupling_size_MHz": 229, "highest_NQR_line_MHz": 36.0}, "Bi2": {"Vzz_1e21_V_per_m2": -14.4, "asymmetry": 0.16, "Vzz_axis": "towards a neighbouring Sr", "isotope": "209Bi", "quadrupole_coupling_size_MHz": 147, "highest_NQR_line_MHz": 24.5}}}, "structure": {"cell": {"a": 5.279, "b": 19.91, "c": 8.606}, "sites": [["Ba", "4a", 0, 0.0363, 0], ["Ba", "4a", 0, 0.2001, 0.3322], ["Sr", "4a", 0, 0.4014, 0.1591], ["Bi", "4a", 0, 0.1819, 0.7616], ["Bi", "4a", 0, 0.4365, 0.7822]], "relaxed_in": "r²SCAN+rVV10", "starting_structure": "a calculated one from the Alexandria database"}, "ground_state": {"method": "r²SCAN+rVV10", "program": "dft", "energy_above_hull_meV_per_atom": 34, "magnetic_order": "none"}, "notes_on_the_results": {"notes": ["By Löwdin's projections, Bi1's p orbital along the axis of Vzz holds 1.38 electrons, and the two across it 1.32 each on average; Bi2's p orbital along the axis of Vzz holds 1.36 electrons, and the two across it 1.32 each on average. These counts move charge from anions to cations, so they compare only between sites with like neighbours, and to about 0.03 electron. In our tests an imbalance of under 0.2 electron followed the gradient poorly.", "Where the asymmetry is near 1, Vzz's sign and axis say little."]}, "run_times": {"this_property": ["r²SCAN+rVV10 single point with electric field gradients (10 atoms, 120 k-points, 800 eV cutoff): 2.4 min on 4 vCPUs (AMD EPYC).", "r²SCAN+rVV10 single point (10 atoms, 120 k-points): 48 s on 4 vCPUs (AMD EPYC).", "Together these used 13 vCPU-minutes."]}}